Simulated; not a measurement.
{"formula": "C14H24N2O16S2", "space_group": "P-1", "property": "relaxed structure and formation energy", "method": {"name": "r²SCAN+rVV10", "program": "dft", "known_error": "On molecular and organic crystals with hydrogen in our tests, none with a Hubbard U, it put 14 formation energies 0.1 eV per atom below their measured enthalpies, and made volumes 5% too small, on average. Its competing phases and elements may have used any of our builds. Put on one zero, their energies agreed within 0.13 meV per atom in nine of ten, but about one magnetic run in fifty ended in another state."}, "notes": ["The hull is built from a list of measured and predicted phases of these elements, in the same method. Most of those were relaxed by a learned potential and then loosely by DFT, which in a few left the potential's cell as it was.", "The formation energy leaves out zero-point energy, which matters with so much hydrogen, and in our tests those of compounds rich in N–H bonds lay 0.06 to 0.19 eV per atom below their measured enthalpies.", "The cohesive energy is relative to free atoms, and not to free molecules.", "An organic compound can lie far above the hull and still keep, since its bonds change only over high barriers.", "The groups are judged by their atoms' distances, and leave out bonds to metals.", "A label such as C1 counts that element's sites, in the structure's order.", "The formation energy is relative to graphite, H₂ molecules, O₂ molecules, N₂ molecules and orthorhombic S₈.", "Our list of phases has no other structure of this formula, so none was compared.", "In a crystal of molecules, the gap in r²SCAN+rVV10 was typically 35 to 45% narrower than by G₀W₀ in our tests."], "structure": {"cell": {"a": 6.976, "b": 6.97, "c": 11.237, "alpha": 78.76, "beta": 79.6, "gamma": 78.31}, "sites": [["C", "2i", 0.0757, 0.1526, 0.2198], ["C", "2i", 0.1183, 0.2789, 0.1113], ["C", "2i", 0.122, 0.9465, 0.2235], ["C", "2i", 0.2087, 0.2014, 0.0046], ["C", "2i", 0.2116, 0.8676, 0.1194], ["C", "2i", 0.2558, 0.9932, 0.0092], ["C", "2i", 0.3493, 0.9122, 0.8978], ["H", "2i", 0.0057, 0.2125, 0.3024], ["H", "2i", 0.0803, 0.4383, 0.1067], ["H", "2i", 0.195, 0.4313, 0.6456], ["H", "2i", 0.2483, 0.7086, 0.1217], ["H", "2i", 0.3104, 0.2412, 0.8378], ["H", "2i", 0.3078, 0.5468, 0.535], ["H", "2i", 0.3433, 0.0626, 0.5927], ["H", "2i", 0.308, 0.4455, 0.313], ["H", "2i", 0.4568, 0.6758, 0.8306], ["H", "2i", 0.4148, 0.9115, 0.4201], ["H", "2i", 0.4728, 0.543, 0.6696], ["H", "2i", 0.4778, 0.144, 0.3875], ["O", "2i", 0.0644, 0.5935, 0.3284], ["O", "2i", 0.1023, 0.1271, 0.5672], ["O", "2i", 0.2482, 0.3264, 0.901], ["O", "2i", 0.2525, 0.7596, 0.424], ["O", "2i", 0.3296, 0.4465, 0.6076], ["O", "2i", 0.3858, 0.0217, 0.7983], ["O", "2i", 0.3912, 0.7181, 0.9112], ["O", "2i", 0.4454, 0.3758, 0.303], ["N", "2i", 0.4894, 0.0015, 0.5646], ["S", "2i", 0.078, 0.7836, 0.3622]], "relaxed_in": "r²SCAN+rVV10", "before_relaxation": {"source": "a measured one from the Crystallography Open Database", "space_group": "P-1", "cell": {"a": 7.062, "b": 7.207, "c": 11.6, "alpha": 78.46, "beta": 75.81, "gamma": 77.38}, "sites": [["C", "2i", 0.0904, 0.1447, 0.2296], ["C", "2i", 0.1245, 0.2696, 0.1236], ["C", "2i", 0.1342, 0.9454, 0.2286], ["C", "2i", 0.2034, 0.1992, 0.0141], ["C", "2i", 0.2128, 0.8746, 0.1217], ["C", "2i", 0.2485, 0.9998, 0.0134], ["C", "2i", 0.3314, 0.9243, 0.8989], ["H", "2i", 0.0382, 0.1921, 0.3019], ["H", "2i", 0.0951, 0.4017, 0.1244], ["H", "2i", 0.188, 0.441, 0.642], ["H", "2i", 0.2424, 0.7423, 0.1217], ["H", "2i", 0.2813, 0.2699, 0.855], ["H", "2i", 0.292, 0.554, 0.551], ["H", "2i", 0.356, 0.067, 0.5819], ["H", "2i", 0.356, 0.43, 0.3122], ["H", "2i", 0.414, 0.7, 0.847], ["H", "2i", 0.44, 0.93, 0.4285], ["H", "2i", 0.457, 0.575, 0.675], ["H", "2i", 0.492, 0.118, 0.393], ["O", "2i", 0.092, 0.5994, 0.3297], ["O", "2i", 0.0971, 0.138, 0.5647], ["O", "2i", 0.2333, 0.3273, 0.9127], ["O", "2i", 0.2566, 0.7706, 0.422], ["O", "2i", 0.3066, 0.4612, 0.6105], ["O", "2i", 0.3608, 0.0291, 0.8012], ["O", "2i", 0.3716, 0.7358, 0.9107], ["O", "2i", 0.4675, 0.3633, 0.3074], ["N", "2i", 0.4833, 0.0061, 0.5627], ["S", "2i", 0.0918, 0.784, 0.3638]]}}, "values": {"formation_energy_eV_per_atom": -0.688, "energy_above_hull_meV_per_atom": 138, "cohesive_energy_eV_per_atom": 4.57, "band_gap_eV": 3.38, "gap_is_direct": false, "least_direct_gap_eV": 3.44, "density_g_per_cm3": 1.73, "volume_Å3_per_atom": 8.95, "magnetic_order": "none", "covalent_groups_of_non_metals_per_formula_unit": {"C7H5O6S": 2, "H2O": 4, "N2H6": 1}, "dimensions_of_bonding": 0, "is_polar": false, "nearest_neighbours_Å": {"H–O": 0.98, "H–N": 1.04, "C–H": 1.08, "C–O": 1.24, "C–C": 1.38, "O–S": 1.45}, "neighbours": {"C1, C2 and C5": "1 H at 1.08 to 1.09 Å and 2 C at 1.38 to 1.40 Å (C–C–C 120°)", "C3": "2 C at 1.38 and 1.40 Å (121° apart) and 1 S at 1.76 Å", "C4": "1 O at 1.33 Å and 2 C at 1.40 and 1.41 Å", "C6": "3 C (1 at 1.39, 1 at 1.41 and 1 at 1.46 Å)", "C7": "2 O at 1.24 and 1.31 Å (123° apart) and 1 C at 1.46 Å", "H1, H2 and H4": "1 C at 1.08 to 1.09 Å", "H3, H6 and H8": "1 O at 0.98 Å, facing 1 O at 1.77 to 1.82 Å (O–H···O 164 to 175°)", "H5, H9 and H11": "1 O at 1.00 to 1.01 Å, facing 1 O at 1.61 to 1.63 Å (O–H···O 150 to 176°)", "H7, H10 and H12": "1 N at 1.04 to 1.05 Å, facing 1 O at 1.69 to 1.71 Å (N–H···O 150 to 175°)", "O1, O2 and O4": "1 S at 1.45 to 1.47 Å", "O3 and O7": "1 H at 1.00 to 1.01 Å and 1 C at 1.31 to 1.33 Å", "O5 and O8": "2 H at 0.98 to 1.00 Å (103 to 107° apart)", "O6": "1 C at 1.24 Å", "N": "3 H (2 at 1.04 and 1 at 1.05 Å) and 1 N at 1.44 Å", "S": "3 O (1 at 1.45 and 2 at 1.47 Å) and 1 C at 1.76 Å"}, "lowest_mixture_of_other_formulas": [{"formula": "H2O", "space_group": "R-3", "share_of_atoms": 0.362, "formation_energy_eV_per_atom": -1.067, "structure_is_from": "the Materials Project"}, {"formula": "NH4HCO3", "space_group": "Pccn", "share_of_atoms": 0.345, "formation_energy_eV_per_atom": -0.965, "structure_is_from": "the Materials Project"}, {"formula": "C", "share_of_atoms": 0.181}, {"formula": "CO2", "space_group": "Pa-3", "share_of_atoms": 0.078, "formation_energy_eV_per_atom": -1.384, "structure_is_from": "the Materials Project"}, {"formula": "S", "share_of_atoms": 0.035}], "energy_above_that_mixture_meV_per_atom": 138}, "measured": ["Measured at an unlisted temperature: a = 7.062 Å, b = 7.207 Å, c = 11.600 Å, α = 78.46°, β = 75.81° and γ = 77.38° (Selvaraju et al., Acta Crystallographica E, 2011; COD 2230206). The relaxed volume is 5.9% smaller. In the measured cell, the relaxed fractional coordinates put every atom but H within 0.22 Å of its measured place, and every H within 0.35 Å. A measured place of H is often rough, above all where it was found with X-rays, which hardly see H and put it too near the atom that it is bonded to."], "notes_on_the_results": {"notes": ["DFT reaches this structure both by itself and after a learned potential has taken the relaxation's first steps. No distortion of lower symmetry was looked for, except any that an order of spins or orbitals brings, so the crystal may be unstable against one.", "Its volume ends 6% smaller than in the measured structure from which it began. The calculation leaves out thermal and zero-point expansion.", "The strongest bonds, judged by their lengths, form separate C₇H₅O₆S, N₂H₆ and H₂O groups, and the shortest contact between those is H–O at 1.61 Å. Between atoms other than H it is O–O at 2.62 Å.", "No moments survive from a start with parallel spins.", "The band gap is indirect, from the zone-boundary point k = (0, 0.5, 0.5) to the zone-boundary point k = (0.5, 0.5, 0). The least direct gap lies at a point near k = (−0.2, 0.34, 0.22). Here k is in the reciprocal axes of the conventional cell."]}, "run_times": {"relaxation_and_ground_state": ["The learned potential PET-MAD, first guess at the structure, which DFT may not use (58 atoms): 43 s on 4 vCPUs (AMD EPYC).", "r²SCAN+rVV10 single point, 2 runs (58 atoms, 24 k-points, spin-polarised): 15 to 29 s each on 16 vCPUs.", "r²SCAN+rVV10 relaxation, 4 runs (58 atoms): from 16 s (90 k-points, 2 steps) to 41 s (24 k-points, 16 steps) on 16 vCPUs, summing to 1.8 min.", "r²SCAN+rVV10 single point with band energies, 2 runs (58 atoms, 24 k-points): 10 s (bands at 44 k-points) and 19 s (bands at 105 k-points) on 16 vCPUs (AMD EPYC).", "Together these used 51 vCPU-minutes."]}}